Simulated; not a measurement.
{"formula": "PtGeSeS2", "space_group": "C2/m", "property": "surface energy and band edges", "of": {"face": "(0 0 1)", "termination": "S, with Ge at 1.38 Å beneath it as cut"}, "method": {"name": "r²SCAN+rVV10 on a slab, with HSE06 for the band edges that are marked so", "program": "dft", "known_error": "In our tests on ten faces, ionisation energies were on average 0.4 eV off in HSE06 and 0.8 in r²SCAN, and up to 1.1 and 1.7 too low (MgO), and seven faces' affinities 0.3 and 0.4 eV off on average, and up to 0.9 and 1.2; the surface energy is untested."}, "notes": ["Layers, chains or molecules can stay where the learned potential left them, with forces under the limit, so the outer atoms' moves are unsure.", "The cut breaks no bond between nearest neighbours.", "The slab is bare and stoichiometric. A learned potential (PET-OMat) chose its cut and starting positions, from which r²SCAN+rVV10 relaxed it, with its middle held. A reconstruction may have been missed.", "The values leave out spin–orbit coupling.", "The remaining notes are on the crystal's structure and ground state.", "The gap in r²SCAN+rVV10 is typically 20 to 30% too narrow, by our tests."], "values": {"surface_energy_J_per_m2": 0.16, "ionisation_energy_eV": 5.85, "electron_affinity_eV": 4.71, "ionisation_energy_hse06_eV": 6.28, "electron_affinity_hse06_eV": 4.5, "gap_at_face_eV": 1.14, "tensile_surface_stress_averaged_over_directions_N_per_m": 0.1, "outer_atoms_move_out_from_slab_middle_A": {"S": -0.01}}, "structure": {"cell": {"a": 14.471, "b": 3.525, "c": 9.417, "beta": 109.75}, "sites": [["Pt", "4i", 0.1224, 0, 0.4894], ["Ge", "4i", 0.4201, 0, 0.1913], ["Se", "4i", 0.4051, 0, 0.6986], ["S", "4i", 0.1271, 0, 0.9644], ["S", "4i", 0.3278, 0, 0.3407]], "relaxed_in": "r²SCAN+rVV10", "starting_structure": "a calculated one from the Open Quantum Materials Database", "slab": {"atoms": 30, "thickness_A": 26.6, "surface_cell": {"a": 3.52, "b": 7.45, "gamma": 103.7}}}, "ground_state": {"method": "r²SCAN+rVV10", "program": "dft", "energy_above_hull_meV_per_atom": 78, "magnetic_order": "none"}, "run_times": {"this_property": ["The learned potential PET-OMat, first guess at the structure, which DFT may not use (10 atoms): 10 s on 4 vCPUs (AMD EPYC).", "The learned potential PET-OMat, screening and relaxations of candidate slabs, 3 runs (at most 128 atoms): from 32 s (1 face) to 5.4 min (15 faces) on 16 vCPUs, summing to 6.8 min.", "r²SCAN+rVV10 relaxation in a fixed cell, 6 runs (cell with vacuum): from 11 s (20 atoms, 15 k-points, 5 steps) to 28 s (30 atoms, 15 k-points, 6 steps) on 16 vCPUs, summing to 1.8 min.", "r²SCAN+rVV10 single point, 9 runs: from 13 s (10 atoms, 72 k-points) to 42 s (20 atoms, 18 k-points, cell with vacuum) on 4 vCPUs, summing to 3.3 min.", "r²SCAN+rVV10 single point, 3 runs (30 atoms, 18 k-points, cell with vacuum): 11 to 17 s each on 16 vCPUs (AMD EPYC), summing to 43 s.", "r²SCAN+rVV10 single point with band energies, 3 runs (30 atoms, 18 k-points, cell with vacuum): from 29 s (bands at 23 k-points) to 35 s (bands at 38 k-points) on 16 vCPUs (AMD EPYC), summing to 99 s.", "r²SCAN+rVV10 single point with band energies, 2 runs (10 atoms, bands at 1 k-point): 7 s (36 k-points) and 9 s (60 k-points) on 4 vCPUs.", "HSE06 single point with band energies (10 atoms, 60 k-points, bands at 3 k-points): 23 s on 16 vCPUs (AMD EPYC).", "HSE06 single point, 3 runs (20 atoms, 8 k-points, cell with vacuum): 21 to 47 s each on 16 vCPUs, summing to 96 s.", "Together these used 3.7 vCPU-hours.", "These runs were for 3 cuts of its faces together."]}}